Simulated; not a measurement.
{"formula": "NiPd5Se", "space_group": "P4/mmm", "property": "band gap", "method": {"name": "HSE06, without phonons or spin–orbit coupling", "program": "dft", "known_error": "In our tests HSE06 left no gap in two magnets that are measured to have one of about 1 eV or more."}, "notes": ["The calculation keeps the crystal's symmetry, so it could miss a gap that needs orbitals or charges to order, or atoms to pair.", "The remaining notes are on the crystal's structure and ground state.", "r²SCAN can give a metal moments that are too large, or that the real one lacks, and can choose the wrong order."], "caution": "The crystal's structure or ground state is in some doubt; see the notes after the results.", "values": {"band_gap_eV": 0.0}, "structure": {"cell": {"a": 3.941, "c": 7.016}, "sites": [["Ni", "1a", 0, 0, 0], ["Pd", "1c", 0.5, 0.5, 0], ["Pd", "4i", 0, 0.5, 0.2682], ["Se", "1d", 0.5, 0.5, 0.5]], "relaxed_in": "r²SCAN", "starting_structure": "a calculated one from the Alexandria database"}, "ground_state": {"method": "r²SCAN", "program": "dft", "energy_above_hull_meV_per_atom": 39, "band_gap_eV": 0.0, "magnetic_order": "antiferromagnetic", "kind_of_order_is_decided_in_this_method": false}, "notes_on_the_results": {"notes": ["The remaining notes are on the crystal's structure and ground state.", "The magnetic order is undecided, since the lowest states are too close to rank with confidence.", "In its magnetic order, a distortion strains the crystal by up to 0.7% and shifts atoms by up to 0.02 Å, which is averaged out in the structure that is given."]}, "run_times": {"this_property": ["HSE06 single point with band energies, 2 runs (14 atoms, 72 k-points, bands at 13 k-points, spin-polarised): 1.7 to 5.0 min each on 16 vCPUs (AMD EPYC).", "PBEsol+U single point, 2 runs (14 atoms, 12 k-points, spin-polarised): 13 to 19 s each on 4 vCPUs (AMD EPYC).", "PBEsol+U search for the lowest filling of the orbitals (14 atoms, 12 k-points, spin-polarised, light settings): 3.5 min on 4 vCPUs (AMD EPYC).", "Together these used 2.1 vCPU-hours."]}}